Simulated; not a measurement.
{"title": "A molecule breaks one of its bonds on a bare surface (the etchant: SF₆; the surface: bare tetragonal W₂N(001), of the β-Mo₂N type)", "sort": "a molecule breaks one of its bonds on a bare surface", "series": [{"series": "A molecule breaks one of its bonds on a bare surface (the surface: bare tetragonal W₂N(001), of the β-Mo₂N type)", "what_changes": "the etchant", "here": "SF₆"}, {"series": "A molecule breaks one of its bonds on a bare surface (the etchant: SF₆)", "what_changes": "the surface and its site", "here": "bare tetragonal W₂N(001), of the β-Mo₂N type"}], "method": "The structures were to be converged with r²SCAN+rVV10 on a slab, in the DFT code, after any search for them with a learned potential.", "no_result": "The search hadn't ended after 82 DFT calculations. Nor did the potential find a product that holds together.", "run_times": ["search for the step's paths with the learned potential PET-MAD and D3(BJ) (103 atoms): 2,490 s on 16 vCPUs (AMD EPYC).", "starts for a second search with the learned potential PET-MAD and D3(BJ) (103 atoms): 236 s on 8 vCPUs (Intel Xeon).", "searches for saddles and their ends with a learned potential, and not DFT (103 atoms): 236 s on one shared H100.", "r²SCAN+rVV10 relaxation, with the learned potential PET-MAD choosing the steps (96 atoms): 443 s on 16 vCPUs (Intel Xeon 6975P-C).", "a run of the DFT code that needed more memory (96 atoms): 6,044 s on 16 vCPUs (Intel Xeon).", "r²SCAN+rVV10 single point, with a search for lower electronic states, 4 runs (96 to 103 atoms): 3,311 to 4,512 s each on 32 vCPUs (AMD EPYC 9755, Intel Xeon).", "r²SCAN+rVV10 relaxation of a molecule in the DFT code, with the learned potential PET-MAD choosing the steps (7 atoms): 19 s on 8 vCPUs (AMD EPYC).", "r²SCAN+rVV10 single point of a molecule in the DFT code, with a search for lower electronic states (7 atoms): 17 s on 8 vCPUs (AMD EPYC).", "r²SCAN+rVV10 search for saddles and their ends in the DFT code, with the learned potential PET-MAD choosing the steps (103 atoms): 56,771 s on 32 vCPUs (Intel Xeon Platinum 8259CL).", "r²SCAN+rVV10 relaxation, with the learned potential PET-MAD choosing the steps, 3 runs (103 atoms): 5,339 to 10,621 s each on 32 vCPUs (AMD EPYC, Intel Xeon).", "search for the lowest product with the learned potential PET-MAD and D3(BJ) (103 atoms): 517 s on 16 vCPUs (AMD EPYC)."]}